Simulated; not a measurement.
{"formula": "C10H18N4O3", "space_group": "Cmcm", "property": "spin–orbit splittings at the band edges", "method": {"name": "r²SCAN with spin–orbit coupling", "program": "dft", "known_error": "In our tests on 11 semiconductors with no atom heavier than tellurium, r²SCAN's split-off energies were typically 5% under the measured ones (in Carrier and Wei, arXiv:cond-mat/0403409), while its gaps are usually too narrow, and its spin splittings have had only one test against measurement (Sakano et al., arXiv:1205.3005)."}, "notes": ["The bands, and so the gap, were made self-consistent with spin–orbit coupling, with no atom moved.", "The crystal has an inversion, which with time reversal keeps every level twofold, so no band's spins are split.", "Coordinates of k are in the reciprocal axes of the conventional cell.", "The remaining notes are on the crystal's structure and ground state.", "In a crystal of molecules, the gap in r²SCAN+rVV10 was typically 35 to 45% narrower than by G₀W₀ in our tests."], "values": {"r²SCAN_gap_without_the_coupling_eV": 2.72, "r²SCAN_gap_with_the_coupling_eV": 2.72, "valence_top_at": "near k = (0, 0.5, 0)", "conduction_bottom_at": "near k = (1, 0, 0.17)", "valence_spin_splitting_meV": 0, "valence_spin_splitting_coefficient_α_eV_Å": 0, "conduction_spin_splitting_meV": 0, "conduction_spin_splitting_coefficient_α_eV_Å": 0}, "structure": {"cell": {"a": 9.68, "b": 6.409, "c": 18.107}, "sites": [["C", "8f", 0, 0.0213, 0.0383], ["C", "16h", 0.1312, 0.0411, 0.0743], ["C", "16h", 0.1528, 0.0835, 0.1544], ["H", "8f", 0, 0.3875, 0.7055], ["H", "16h", 0.0831, 0.4651, 0.5789], ["H", "16h", 0.1049, 0.2308, 0.1703], ["H", "16h", 0.1085, 0.0404, 0.6883], ["H", "16h", 0.263, 0.0933, 0.1655], ["O", "4c", 0, 0.6984, 0.25], ["O", "8f", 0, 0.4613, 0.6102], ["N", "16h", 0.2465, 0.0202, 0.0363]], "relaxed_in": "r²SCAN+rVV10", "starting_structure": "a measured one from the Crystallography Open Database"}, "ground_state": {"method": "r²SCAN+rVV10", "program": "dft", "energy_above_hull_meV_per_atom": 180, "magnetic_order": "none"}, "notes_on_the_results": {"notes": ["Without the coupling, neither edge is a threefold level that lies clear of the other bands, so no split-off energy is given.", "The remaining notes are on the crystal's structure and ground state.", "Its volume ends 7% smaller than in the measured structure from which it began. The calculation leaves out thermal and zero-point expansion."]}, "run_times": {"this_property": ["r²SCAN single point (70 atoms, 16 k-points): 17 s on 4 vCPUs (Intel Xeon).", "r²SCAN single point (70 atoms, 64 k-points): 10 s on 16 vCPUs (AMD EPYC).", "r²SCAN single point with band energies, 3 runs (70 atoms, 16 k-points): from 8 s (bands at 16 k-points) to 17 s (bands at 67 k-points) on 16 vCPUs (AMD EPYC), summing to 35 s.", "r²SCAN+SOC single point with band energies (70 atoms, 16 k-points, with a search for the band edges over many further k-points): 30 s on 16 vCPUs (AMD EPYC).", "Together these used 21 vCPU-minutes."]}}